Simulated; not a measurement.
{"formula": "Co2FeF8", "space_group": "Fmm2", "property": "orbital make-up of the electronic states", "method": {"name": "r²SCAN+U (U = 2.3 eV on Co and 2.5 eV on Fe), with Löwdin's projections of the states", "program": "our DFT code", "known_error": "In our tests on eleven compounds of Cr to Ni, VASP's U, which acts on other orbitals than our DFT code's, gave the d states 1 to 9 points more of the valence edge, in one made the lowest empty state another band's, and moved the d states' centre up by up to 0.4 eV and the anion's p down by up to 0.6 in the five where those were compared, while another choice of orbitals often changes a share by 10 to 60% of itself."}, "notes": ["Our DFT code projects the states on free atoms' orbitals, made orthogonal by Löwdin's method, and our own script averages over energy, so counts and shares are approximate.", "A shell's centre is the mean energy of the middle 80% of its filled states, over all its element's atoms, and its marks are the means around their 10% and 90% points. Its count includes its share of the bonds, so a formally empty shell has one too.", "What a shell has below the lowest energy that is counted, as in the 2s bands of N, O and F, is left out, so its count can be short.", "Energies are from the valence-band top, and states are counted down to −12 eV. A shell may have gaps between its marks, so its centre is a mean and needn't be a level. Weight in a distant band can pull a mark far out, and the centre too.", "The U lowers the filled states of the shell that it acts on and raises the empty ones, so these figures depend on its size.", "The shares of the highest filled and the lowest empty state are means over any states that are degenerate with them. Those within 0.3 eV can differ, since a flatter band nearby can outweigh that state.", "The rest of the states lies in shells that aren't named, such as most elements' outer s, or in no orbital, as between the atoms. Most metals' empty p shells aren't projected on, so their neighbours' counts and shares take in part of that weight.", "The remaining notes are on the crystal's structure and ground state.", "In our tests on five chlorides and bromides, the gap in r²SCAN with a U was up to 1.5 eV too narrow. We have tested no fluoride, whose gap may be several eV too narrow.", "r²SCAN+U can choose the wrong magnetic order, or give one to a crystal that really has none.", "With a U, an order of the d orbitals can distort a crystal far more than it really does."], "caution": "The crystal's structure or ground state is in some doubt; see the notes after the results.", "structure": {"cell": {"a": 6.49, "b": 6.65, "c": 11.134}, "sites": [["Co", "4a", 0, 0, 0], ["Co", "4a", 0, 0, 0.3407], ["Fe", "4a", 0, 0, 0.6459], ["F", "8c", 0, 0.2098, 0.1235], ["F", "8c", 0, 0.2122, 0.8904], ["F", "8d", 0.1998, 0, 0.5039], ["F", "8d", 0.2332, 0, 0.7466]], "relaxed_in": "r²SCAN+U (U = 2.3 eV on Co and 2.5 eV on Fe)", "starting_structure": "a calculated one from the Open Quantum Materials Database"}, "values": {"filled_shells": {"Co 3d": {"electrons_per_atom": 6.9, "centre_eV": -3.74, "lower_mark_eV": -7.5, "upper_mark_eV": -0.4}, "Fe 3d": {"electrons_per_atom": 5.5, "centre_eV": -6.36, "lower_mark_eV": -7.7, "upper_mark_eV": -2.5}, "F 2p": {"electrons_per_atom": 5.7, "centre_eV": -3.58, "lower_mark_eV": -6.0, "upper_mark_eV": -1.9}}, "shares_within_0.3_eV_of_the_valence_band_top_percent": {"Co 3d": 84, "F 2p": 15, "the rest": 1}, "shares_within_0.3_eV_of_the_conduction_band_bottom_percent": {"Co 3d": 85, "F 2p": 14, "the rest": 1}, "shares_of_the_highest_filled_state_percent": {"Co 3d": 81, "F 2p": 19}, "shares_of_the_lowest_empty_state_percent": {"Co 3d": 85, "F 2p": 13, "the rest": 2}}, "ground_state": {"method": "r²SCAN+U", "program": "our DFT code", "energy_above_hull_meV_per_atom": 62, "magnetic_order": "antiferromagnetic"}, "notes_on_the_results": {"notes": ["The remaining notes are on the crystal's structure and ground state.", "The crystal's relaxation began in space group I-4 with 11 atoms in the primitive cell, and didn't keep that symmetry.", "The electrons with a U may settle in several states, and this is the lowest that a search found in this cell."]}, "run_times": {"this_property": ["Our DFT code, r²SCAN+U single point with density of states (22 atoms, 108 k-points, 720-point k-mesh for the density of states, spin-polarised): 88 s on 16 vCPUs (AMD EPYC)."]}}